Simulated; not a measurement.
{"formula": "C9H17NO2", "space_group": "P-1", "property": "band gap", "method": {"name": "HSE06, without phonons or spin–orbit coupling, but for the values that name the coupling", "program": "dft", "known_error": "In our tests on crystals of molecules or rare-gas atoms, HSE06's gap was 2 to 4.6 eV narrower than our G₀W₀'s and 3.8 narrower than one measured band gap, though 0.3 above one edge of absorption."}, "notes": ["HSE06's band edges were sought on its k-mesh, at points where the ground state's bands lie at or near their edges, and where its own levels pointed to a narrower gap. So a place that symmetry doesn't fix is usually taken from those bands, and is only rough.", "Coordinates of k are in the reciprocal axes of the conventional cell."], "values": {"band_gap_eV": 6.6, "gap_type": "indirect", "valence_top_at": "zone-boundary point k = (0, 0, 0.5)", "conduction_bottom_at": "near k = (0.34, −0.23, 0.32)", "least_direct_gap_eV": 6.68, "least_direct_gap_at": "near k = (0.33, −0.13, 0.17)", "band_gap_with_spin_orbit_eV": 6.6}, "structure": {"cell": {"a": 5.233, "b": 6.257, "c": 13.526, "alpha": 93.66, "beta": 99.61, "gamma": 106.22}, "sites": [["C", "2i", 0.0471, 0.2635, 0.4231], ["C", "2i", 0.1316, 0.2861, 0.2378], ["C", "2i", 0.1665, 0.4035, 0.3441], ["C", "2i", 0.1623, 0.7964, 0.8209], ["C", "2i", 0.1847, 0.1784, 0.903], ["C", "2i", 0.2642, 0.8141, 0.5961], ["C", "2i", 0.2712, 0.1431, 0.7268], ["C", "2i", 0.2988, 0.0511, 0.8286], ["C", "2i", 0.399, 0.0558, 0.6457], ["H", "2i", 0.0802, 0.5441, 0.3374], ["H", "2i", 0.0417, 0.7771, 0.9618], ["H", "2i", 0.0569, 0.1221, 0.6977], ["H", "2i", 0.1266, 0.1195, 0.4301], ["H", "2i", 0.1232, 0.3672, 0.4962], ["H", "2i", 0.1051, 0.5467, 0.9148], ["H", "2i", 0.2192, 0.1465, 0.2396], ["H", "2i", 0.2489, 0.4072, 0.1952], ["H", "2i", 0.2858, 0.7108, 0.7859], ["H", "2i", 0.3323, 0.7992, 0.5244], ["H", "2i", 0.3387, 0.6969, 0.6409], ["H", "2i", 0.3836, 0.479, 0.3729], ["H", "2i", 0.3696, 0.7752, 0.9649], ["H", "2i", 0.364, 0.3247, 0.7421], ["H", "2i", 0.3936, 0.1651, 0.586], ["H", "2i", 0.3857, 0.9195, 0.3242], ["H", "2i", 0.5145, 0.0813, 0.8604], ["O", "2i", 0.0049, 0.2663, 0.8684], ["O", "2i", 0.2783, 0.1868, 0.9963], ["N", "2i", 0.1714, 0.7217, 0.9238]], "relaxed_in": "r²SCAN+rVV10", "starting_structure": "a measured one from the Crystallography Open Database"}, "ground_state": {"method": "r²SCAN+rVV10", "program": "dft", "energy_above_hull_meV_per_atom": 78, "band_gap_eV": 5.32, "magnetic_order": "none"}, "notes_on_the_results": {"notes": ["Spin–orbit coupling doesn't change the gap in r²SCAN on this structure, and so is taken not to change HSE06's.", "The remaining notes are on the crystal's structure and ground state.", "Its volume ends 6% smaller than in the measured structure from which it began. The calculation leaves out thermal and zero-point expansion."]}, "run_times": {"this_property": ["HSE06 single point with band energies (58 atoms, 18 k-points, bands at 8 k-points): 35 s on 16 vCPUs (Intel Xeon).", "r²SCAN single point, 2 runs (58 atoms): 12 s (24 k-points) and 18 s (112 k-points) on 16 vCPUs (Intel Xeon).", "r²SCAN single point with band energies, 3 runs (58 atoms, 24 k-points): from 7 s (bands at 53 k-points) to 33 s (bands at 108 k-points) on 16 vCPUs, summing to 55 s.", "r²SCAN+SOC single point with band energies (58 atoms, 24 k-points, with a search for the band edges over many further k-points): 16 s on 16 vCPUs (Intel Xeon).", "Together these used 36 vCPU-minutes.", "Of these, the runs added for a study of the band edges with spin–orbit coupling (methods run: r²SCAN, r²SCAN+SOC) used 27 vCPU-minutes.", "A calculation may also rest on runs that weren't added for it."]}}